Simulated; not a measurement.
{"formula": "HfRh", "space_group": "Pm-3m", "property": "relaxed structure and ground state", "method": {"name": "OFR2", "program": "VASP 6.6.1", "in_general": "The crystal is relaxed with density functional theory in VASP, a plane-wave PAW code, using OFR2, a meta-GGA functional that takes the density's Laplacian in place of the orbitals' kinetic energy, with spin. DFT starts from a learned potential's guess (PET-MAD or PET-OMat) where that lies near the starting structure, and from the starting structure too where the guess goes far. A few collinear magnetic orders are tried wherever a moment survives, and the relaxation keeps the starting symmetry unless such an order lowers it. All this is at 0 K, for perfectly ordered crystals, without zero-point energy, spin–orbit coupling, a Hubbard U or long-range dispersion forces. VASP gives the energies, forces and stresses, and our own optimiser moves the atoms and the cell, with the stress corrected for the finite cutoff. In our tests 14 of 17 magnets with up to four atoms gave a result, for 4 to 38 core-hours each, and most larger ones hadn't after three hours on 16 CPUs. Its stress missed its energy's slope by enough to move the volumes of elemental H, Mn and Fe by 4 to 5%, and its forces on Zr were noisy by up to 0.08 eV/Å. Two elements that it doesn't take here converged in it to energies that seem too low by over 0.1 eV per atom, and a compound could do the same.", "caveats": ["In our tests this functional took one or more elements, which it isn't run on, to energies that seem too low by over 0.1 eV per atom. A compound could do the same."]}, "values": {"volume_Å3_per_atom": 16.93, "density_g_per_cm3": 13.8, "formation_energy_eV_per_atom": -0.822, "band_gap_eV": 0.0, "magnetic_order": "none"}, "structure": {"cell": {"a": 3.235}, "sites": [["Hf", "1a", 0, 0, 0], ["Rh", "1b", 0.5, 0.5, 0.5]], "relaxed_in": "OFR2", "starting_structure": "a measured one from the Crystallography Open Database", "before_relaxation": {"space_group": "Pm-3m", "cell": {"a": 3.227}, "sites": [["Hf", "1a", 0, 0, 0], ["Rh", "1b", 0.5, 0.5, 0.5]]}}, "measured": ["Measured at an unlisted temperature: a = 3.227 Å (Zeitschrift für Metallkunde 55, 704, 1964; COD 1522742). The relaxed volume is 0.8% larger."], "notes_on_the_results": {"notes": ["Relaxed HfRh: space group Pm-3m, 2 atoms in the primitive cell, 16.93 Å³ per atom, 13.80 g/cm³", "Neighbours: Hf has 8 Rh at 2.80 Å and 6 Hf at 3.24 Å. Rh has 8 Hf at 2.80 Å and 6 Rh at 3.24 Å.", "Formation energy: −0.822 eV per atom, from hcp Hf (space group P6_3/mmc) and fcc Rh (space group Fm-3m).", "Magnetism: no moments. No lower state came from starting with parallel or opposed spins.", "Band gap (OFR2): none, so it is a metal. The density of states at the Fermi level, averaged over about 0.1 eV, is 0.92 per eV per atom."]}, "run_times": {"this_calculation": ["VASP, OFR2 single point, 9 runs (light settings): from 24 s (2 atoms, 1,372 k-points) to 5.7 min (4 atoms, 686 k-points, spin-polarised) on 4 vCPUs, summing to 12 min.", "The learned potential PET-OMat, finite-difference Hessian to precondition DFT's relaxation, 2 runs (2 atoms): 6 to 8 s each on 4 vCPUs.", "VASP, OFR2 relaxation, 2 runs (2 atoms, 3 steps): 90 s (3,456 k-points) and 2.5 min (1,372 k-points) on 4 vCPUs.", "VASP, OFR2 single point with band energies (2 atoms, 1,372 k-points, bands at 140 k-points): 1.8 min on 4 vCPUs (AMD EPYC).", "Together these used 72 vCPU-minutes."]}}